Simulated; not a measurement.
{"formula": "SrSiP2", "space_group": "I-42d", "property": "Seebeck coefficient against doping and temperature", "of": {"carriers": "holes"}, "method": {"name": "Boltzmann equation at a constant relaxation time, on HSE06's bands with spin–orbit coupling, as our own script fitted them to its levels and r²SCAN's", "program": "The DFT code and BoltzTraP2 26.3.1", "known_error": "In our only tests with gaps over 1 eV in r²SCAN, on three oxides and TiCoSb, whose gaps reach 2.2 eV, it fell short of all 14 measured coefficients, typically by a third."}, "notes": ["BoltzTraP2 interpolated the bands from 182 k-points that symmetry leaves distinct, and misses further points near the edges by about 1 meV.", "Each mass is that of one parabolic band with as many holes and the same conductivity or Seebeck coefficient.", "The values without an axis are for grains of all orientations side by side.", "While one sign of carrier conducts, the coefficient depends on how the relaxation time changes with energy, and not on its length. The second set of values has scattering in proportion to the density of states, which in doped crystals missed measurements by more, nearly always falling short, and sometimes had the wrong sign.", "Doping only moves the Fermi level in the static crystal's bands, which is crude at 10²¹ per cm³. Phonon drag and polarons are left out, and whether the crystal can be so doped or so heated isn't calculated.", "The remaining notes are on the crystal's structure and ground state.", "The gap in r²SCAN is typically 20 to 30% too narrow, by our tests."], "caution": "Some of these results are doubtful; see the notes after them.", "structure": {"cell": {"a": 6.85, "c": 7.84}, "sites": [["Sr", "4a", 0, 0, 0], ["Si", "4b", 0, 0, 0.5], ["P", "8d", 0.3424, 0.25, 0.125]], "relaxed_in": "r²SCAN", "starting_structure": "a calculated one from the Alexandria database"}, "values": {"net_doping_per_cm3": [1e+18, 1e+19, 1e+20, 1e+21], "seebeck_coefficient_microvolt_per_K": {"300 K": [388, 199, 63, null], "600 K": [481, 286, 118, null], "900 K": [540, 343, 164, null]}, "seebeck_coefficient_with_scattering_by_density_of_states_microvolt_per_K": {"300 K": [334, 152, 32, null], "600 K": [423, 230, 69, null], "900 K": [476, 280, 102, null]}, "seebeck_coefficient_by_axis_microvolt_per_K": {"a": {"300 K": [390, 202, 66, null], "600 K": [486, 292, 124, null], "900 K": [547, 351, 172, null]}, "c": {"300 K": [386, 197, 60, null], "600 K": [476, 281, 113, null], "900 K": [532, 336, 156, null]}}, "conductivity_over_relaxation_time_1e18_per_ohm_m_s": {"300 K": [0.065, 0.64, 5.6, null], "600 K": [0.06, 0.59, 5.3, null], "900 K": [0.054, 0.53, 4.9, null]}, "conductivity_over_relaxation_time_by_axis_1e18_per_ohm_m_s": {"a": {"300 K": [0.046, 0.46, 4.1, null], "600 K": [0.043, 0.43, 4.0, null], "900 K": [0.04, 0.4, 3.8, null]}, "c": {"300 K": [0.1, 1.0, 8.4, null], "600 K": [0.092, 0.91, 7.9, null], "900 K": [0.081, 0.8, 7.1, null]}}, "fermi_level_below_the_valence_band_top_eV": {"300 K": [-0.05, 0.02, 0.16, null], "600 K": [-0.16, -0.04, 0.14, null], "900 K": [-0.3, -0.11, 0.11, null]}, "conductivity_mass_in_electron_masses": {"300 K": [0.43, 0.44, 0.51, null], "600 K": [0.47, 0.48, 0.53, null], "900 K": [0.52, 0.53, 0.58, null]}, "seebeck_mass_in_electron_masses": {"300 K": [0.44, 0.44, 0.46, null], "600 K": [0.45, 0.46, 0.48, null], "900 K": [0.48, 0.48, 0.5, null]}, "highest_power_factor_over_relaxation_time_1e10_W_per_m_K2_s": {"300 K": 2.8, "600 K": 7.5, "900 K": 15}, "doping_at_that_power_factor_per_cm3": {"300 K": 2e+19, "600 K": 7e+19, "900 K": 1e+21}, "seebeck_coefficient_at_that_power_factor_microvolt_per_K": {"300 K": 136, "600 K": 139, "900 K": 73}, "with_a_coefficient_of_at_least_100_microvolt_per_K": {"highest_power_factor_over_relaxation_time_1e10_W_per_m_K2_s": {"900 K": 14}, "doping_at_that_power_factor_per_cm3": {"900 K": 2e+20}, "seebeck_coefficient_at_that_power_factor_microvolt_per_K": {"900 K": 133}}, "gap_of_these_bands_eV": 1.92}, "ground_state": {"method": "r²SCAN", "program": "dft", "energy_above_hull_meV_per_atom": 15, "magnetic_order": "none"}, "notes_on_the_results": {"notes": ["The bands are r²SCAN's, corrected by a fit to HSE06's own levels at 54 k-points. Near the edges the fit misses a point that is left out of it by about 2 meV, on average.", "The bands have a gap of 1.92 eV, against a gap of 1.50 eV in r²SCAN with spin–orbit coupling.", "Within 0.3 eV of their top, the valence bands have maxima at Γ (one valley).", "A null Seebeck coefficient at one doping is where the Fermi level would lie over 0.5 eV beyond the gap, which wasn't calculated.", "The highest power factor is sought among the dopings of 10¹⁷ to 10²¹ per cm³ that give the coefficient the carriers' own sign, and leave the Fermi level within 0.5 eV of the gap. At 900 K it is still rising at one of those limits. At 900 K its coefficient is under 100 μV/K in size, so the carriers' own conduction of heat would leave a poor thermoelectric.", "The remaining notes are on the crystal's structure and ground state.", "The crystal lies 15 meV per atom above another structure of this formula, one from Alexandria in space group C2/c."]}, "run_times": {"this_property": ["r²SCAN+SOC single point with band energies, 5 runs (8 atoms, 75 k-points): from 5 s (bands at 19 k-points) to 82 s (bands at 56 k-points) on 16 vCPUs, summing to 2.2 min.", "r²SCAN+SOC single point with band energies (8 atoms, 75 k-points, bands at 6 k-points): 14 s on 4 vCPUs (Intel Xeon).", "Gaussian-process model of a hybrid's correction to the bands, 3 runs: 1 to 2 s each on 4 vCPUs (AMD EPYC), summing to 4 s.", "HSE06+SOC single point with band energies, 2 runs (8 atoms, 3×3×3 k-mesh, light settings): 2.2 min (bands at 28 k-points) and 2.4 min (bands at 20 k-points) on 16 vCPUs (Intel Xeon).", "BoltzTraP2, band interpolation and Boltzmann transport (8 atoms, 12 bands, 182 irreducible k-points): 6 s on 4 vCPUs (AMD EPYC).", "BoltzTraP2, band interpolation and search for valleys (8 atoms, 12 bands, 182 irreducible k-points): 3 s on 4 vCPUs (Intel Xeon).", "Together these used 1.9 vCPU-hours."]}}